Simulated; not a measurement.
{"formula": "Cu2Al2Te3S", "space_group": "C2", "property": "point defect", "of": {"defect": "interstitial H"}, "method": {"name": "HSE06 supercell at one k-point, with the atoms held where r²SCAN+rVV10 left them after a search in PBEsol, and corrected for its size", "program": "VASP 6.6.1, with our DFT code for the band gap and the permittivities, and pydefect 0.10.1 for the correction", "known_error": "Hydrogen's levels were 0.09 eV from measured ones on average in eight semiconductors."}, "notes": ["Charges from +1 to −1 were calculated, in a supercell of 48 atoms whose images lie 10.9 Å apart. There, at one mean-value k-point, away from Γ, VASP relaxed twelve defect structures with PBEsol, and then, with r²SCAN+rVV10, the best at each charge that the defect held. A relaxation stops, often at its first step in the second functional, once it is predicted to gain under 4 meV more in the first or 8 meV in the second, and that gain is counted. One that runs out of steps may have up to 50 meV left. The size correction (after Kumagai and Oba) uses a static permittivity of 9.6 to 10.1 by axis.", "Only its likeliest places were calculated, so a lower one may have been missed. Only the nearest neighbours are listed, so longer bonds may be left out.", "The remaining notes are on the crystal's structure and ground state.", "r²SCAN+rVV10 puts Cu's and Ag's filled d levels too high, so such a compound's gap is typically 0.6 to 1.1 eV too narrow, and can close."], "values": {"host_band_gap_eV": 2.06, "stable_charges": [1, -1], "transition_levels": [{"charges": "+1/-1", "above_valence_band_eV": 0.49, "below_conduction_band_eV": 1.57}]}, "structure": {"cell": {"a": 12.879, "b": 5.823, "c": 5.836, "beta": 116.21}, "sites": [["Cu", "4c", 0.1137, 0, 0.8369], ["Al", "4c", 0.1178, 0.4522, 0.387], ["Te", "2a", 0, 0.7277, 0], ["Te", "4c", 0.2496, 0.7212, 0.7611], ["S", "2b", 0, 0.229, 0.5]], "relaxed_in": "r²SCAN+rVV10", "starting_structure": "a calculated one from the Open Quantum Materials Database"}, "ground_state": {"method": "r²SCAN+rVV10", "program": "our DFT code", "energy_above_hull_meV_per_atom": 33, "magnetic_order": "none"}, "notes_on_the_results": {"notes": ["VASP then ran HSE06 on four of the defect's structures and on the perfect cell, with the atoms held. Those are the states that were stable in r²SCAN or might become so, and the hybrid hasn't tested any other charge. The valence-band top is the perfect cell's highest level, moved by r²SCAN's step from its k-point to the true top, and the gap of 2.1 eV is HSE06's by our DFT code. These values leave out spin–orbit coupling, which narrows the ground state's gap by 0.07 eV.", "As the Fermi level rises through the gap, the defect's charge goes from +1 to −1. (+1/−1) lies 0.49 eV above the valence-band top and 1.57 eV below the conduction-band bottom. It takes more than one electron at once (negative U), and there the charge 0 lies 0.44 eV higher by a hydrogen-like estimate.", "Counting from the valence-band top, the study from r²SCAN+rVV10's energies, in the same gap, has (+1/−1) at 0.56 eV.", "At a charge of +1, it has 1 Cu at 1.71 Å and 1 Te at 1.77 Å. At a charge of −1, it has 2 Al at 1.74 Å.", "In r²SCAN+rVV10 the lowest state at a charge of −1 came from the proton's own structure, and lies 0.21 eV below the best from the other starting structures."]}, "run_times": {"this_property": ["Our DFT code, r²SCAN single point, 2 runs (8 atoms): 8 s (48 k-points) and 55 s (200 k-points) on 4 vCPUs.", "Our DFT code, r²SCAN single point with band energies, 3 runs (8 atoms): from 7 s (48 k-points, bands at 20 k-points) to 31 s (48 k-points, bands at 106 k-points) on 4 vCPUs, summing to 51 s.", "Our DFT code, HSE06 single point with band energies (8 atoms, 75 k-points, bands at 3 k-points): 91 s on 16 vCPUs (AMD EPYC).", "Our DFT code, r²SCAN DFPT Γ-point phonons, permittivity and Born charges with their ground state (8 atoms, 128 k-points, further k-points of its own for the field's response): 1.9 min on 16 vCPUs (AMD EPYC).", "pydefect, finite-size charge corrections, 16 runs: 2 to 3 s each on 4 vCPUs (AMD EPYC), summing to 41 s.", "Its runs, timed or not, include those on the perfect crystal, and the semilocal search for the defect's structures."]}}